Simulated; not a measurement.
{"formula": "AuSBr", "space_group": "P2_1/c", "property": "Bader charges", "method": {"name": "r²SCAN+rVV10, with Bader's analysis of the density", "program": "our DFT code", "known_error": "In our tests on over 100 crystals, our DFT code's and VASP's mean charges of an element differed by 0.01 e in the median, and by about 0.3 e at most, in perchlorates, where our DFT code's match a calculation with all the electrons."}, "notes": ["A Bader charge is not an oxidation state: in a salt it's usually smaller, and in an alloy it also counts how the atoms share the space.", "Our own script averages the atoms' charges, and gives any maximum of the density on a bond between two like atoms of a non-metal or metalloid to those atoms.", "The values leave out spin–orbit coupling.", "The remaining notes are on the crystal's structure and ground state.", "In our tests on compounds of Rh, Ir, Pd, Pt or Au with oxygen or a halogen, the gap in r²SCAN+rVV10 was typically 30 to 50% narrower than HSE06's, which may itself be too wide."], "caution": "The crystal's structure or ground state is in some doubt; see the notes after the results.", "values": {"mean_charges_e": {"Au": 0.46, "S": -0.16, "Br": -0.3}, "mean_basin_volumes_Å3": {"Au": 19.6, "S": 22.2, "Br": 32.3}}, "structure": {"cell": {"a": 6.588, "b": 7.248, "c": 6.504, "beta": 107.22}, "sites": [["Au", "4e", 0.0323, 0.1254, 0.278], ["S", "4e", 0.1657, 0.6453, 0.9727], ["Br", "4e", 0.3242, 0.0892, 0.1117]], "relaxed_in": "r²SCAN+rVV10", "starting_structure": "a calculated one from the Alexandria database"}, "ground_state": {"method": "r²SCAN+rVV10", "program": "our DFT code", "energy_above_hull_meV_per_atom": 18, "magnetic_order": "none"}, "notes_on_the_results": {"notes": ["The remaining notes are on the crystal's structure and ground state.", "The crystal lies 18 meV per atom above another structure of this formula, one from our own calculations in space group R-3."]}, "run_times": {"this_property": ["Our DFT code, r²SCAN+rVV10 single point with Bader charges (12 atoms, 144 k-points): 20 s on 16 vCPUs (Intel Xeon)."]}}